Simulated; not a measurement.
{"formula": "Ca4IrO6", "space_group": "R-3c", "property": "magnetic moments under pressure", "method": {"name": "r²SCAN, from cells of slightly less and more volume with the shape and atoms relaxed, at 0 K", "program": "dft", "known_error": "In our tests of r²SCAN on three strongly magnetic metals, the net moment's fall with pressure was within 12% of the measured one in two of them, but three times too small in YFe₂, and in 29 crystals whose d ln m/d ln V was 1 or more, another meta-GGA found no magnetic order in half, and typically differed by a factor of two in the rest."}, "notes": ["The remaining notes are on the crystal's structure and ground state.", "The ground state's two gaps alone don't show whether spin–orbit coupling has inverted the bands.", "Without a U, r²SCAN can turn an insulating oxide or halide with moments into a metal.", "The magnetic orders were compared without spin–orbit coupling, which is strong on Ir, and can change which is lowest.", "r²SCAN can give a metal moments that are too large, or that the real one lacks, and can choose the wrong order."], "caution": "Some of these results are doubtful; see the notes after them.", "structure": {"cell": {"a": 9.328, "c": 11.144}, "sites": [["Ca", "6a", 0, 0, 0.25], ["Ca", "18e", 0.3615, 0, 0.25], ["Ir", "6b", 0, 0, 0], ["O", "36f", 0.0321, 0.1918, 0.3959]], "relaxed_in": "r²SCAN", "starting_structure": "a measured one from the Crystallography Open Database"}, "values": {"log_moment_slope_with_log_volume": 0.06, "hydrostatic_bulk_modulus_GPa": 119}, "ground_state": {"method": "r²SCAN", "program": "dft", "energy_above_hull_meV_per_atom": 30, "magnetic_order": "ferromagnetic", "kind_of_order_is_decided_in_this_method": false}, "notes_on_the_results": {"notes": ["With 2% less and more volume (steps of 0.02 in ln V), and the shape and atoms relaxed, in the same magnetic order, the pressure changes by +2.49 and −2.27 GPa, which is a bulk modulus of 119 GPa. Each 1% of volume changes a by 0.40% and c by 0.22%.", "The integral of the spin density's size, which is 0.10 μB per atom, changes by −0.11% when squeezed and by +0.12% when stretched, so d ln m/d ln V is 0.06. The net moment doesn't change.", "Spin–orbit coupling may invert the bands, and these values, which leave it out, could then be far off.", "The remaining notes are on the crystal's structure and ground state.", "The magnetic order is undecided, since the lowest states are too close to rank with confidence.", "A distortion to a lower symmetry strains the crystal by up to 1.0% and shifts atoms by up to 0.03 Å, which is averaged out in the structure that is given."]}, "run_times": {"this_property": ["r²SCAN relaxation in a fixed cell, 9 runs (22 atoms, 320 k-points, spin-polarised): from 72 s (2 steps) to 9.5 min (8 steps) on 16 vCPUs, summing to 41 min."]}}